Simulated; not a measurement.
{"formula": "Sr2RhPt3Si4", "space_group": "P-4m2", "property": "relaxed structure and formation energy", "method": {"name": "r²SCAN", "program": "dft", "known_error": "On alloys and other crystals with few anions or none in our tests, it missed measured formation enthalpies by 0.05 eV per atom and volumes by 1.5% on average. Its competing phases and elements may have used any of our builds. Put on one zero, their energies agreed within 0.13 meV per atom in nine of ten, but about one magnetic run in fifty ended in another state."}, "notes": ["A learned potential took the relaxation's first steps, and DFT finished it. No distortion of lower symmetry was looked for, except any that an order of spins or orbitals brings, so the crystal may be unstable against one.", "The values with spin–orbit coupling rest on a further run, with no atom moved. All the others leave it out.", "The hull is built from a list of measured and predicted phases of these elements, in the same method. Most of those were relaxed by a learned potential and then loosely by DFT, which in a few left the potential's cell as it was.", "In our tests the cohesive energies of 22 transition metals missed by 0.4 eV per atom on average, and a compound carries its elements' errors in proportion.", "The states at the Fermi level are averaged over about 0.1 eV.", "A label such as Pt1 counts that element's sites, in the structure's order.", "The formation energy is relative to fcc Sr (ferromagnetic in r²SCAN, unlike the real metal; the moments lower that metal by about 8 meV per Sr atom), fcc Rh, fcc Pt and diamond Si.", "Our list of phases has no other structure of this formula, so none was compared."], "structure": {"cell": {"a": 4.207, "c": 10.175}, "sites": [["Sr", "2g", 0, 0.5, 0.2543], ["Rh", "1a", 0, 0, 0], ["Pt", "1b", 0.5, 0.5, 0], ["Pt", "2g", 0, 0.5, 0.6242], ["Si", "1c", 0.5, 0.5, 0.5], ["Si", "1d", 0, 0, 0.5], ["Si", "2g", 0, 0.5, 0.8725]], "relaxed_in": "r²SCAN", "before_relaxation": {"source": "a calculated one from the Alexandria database", "space_group": "P-4m2", "cell": {"a": 4.227, "c": 10.265}, "sites": [["Sr", "2g", 0, 0.5, 0.2548], ["Rh", "1a", 0, 0, 0], ["Pt", "1b", 0.5, 0.5, 0], ["Pt", "2g", 0, 0.5, 0.6246], ["Si", "1c", 0.5, 0.5, 0.5], ["Si", "1d", 0, 0, 0.5], ["Si", "2g", 0, 0.5, 0.8723]]}}, "values": {"formation_energy_eV_per_atom": -0.977, "energy_above_hull_meV_per_atom": 22, "cohesive_energy_eV_per_atom": 5.45, "band_gap_eV": 0.0, "states_at_fermi_level_per_eV_per_atom": 0.46, "unenhanced_sommerfeld_coefficient_mJ_per_K2_per_mol_of_atoms": 1.08, "density_g_per_cm3": 9.0, "volume_Å3_per_atom": 18.01, "magnetic_order": "none", "formation_energy_with_spin_orbit_eV_per_atom": -0.97, "band_gap_with_spin_orbit_eV": 0.0, "states_at_fermi_level_with_spin_orbit_per_eV_per_atom": 0.45, "dimensions_of_bonding": 3, "is_polar": false, "nearest_neighbours_Å": {"Pt–Si": 2.45, "Rh–Si": 2.47, "Sr–Pt": 3.22}, "neighbours": {"Sr": "6 Pt (4 at 3.22 and 2 at 3.34 Å), 8 Si (4 at 3.24 and 4 at 3.27 Å) and 2 Rh at 3.34 Å [1 more Si at 3.89 Å]", "Rh": "4 Si at 2.47 Å, 4 Pt at 2.97 Å and 4 Sr at 3.34 Å", "Pt1": "4 Si at 2.47 Å, 4 Rh at 2.97 Å and 4 Sr at 3.34 Å", "Pt2": "5 Si (4 at 2.45 and 1 at 2.53 Å) and 4 Sr at 3.22 Å", "Si1 and Si2": "4 Pt at 2.45 Å, 4 Si at 2.97 Å and 4 Sr at 3.27 Å", "Si3": "2 Rh at 2.47 Å, 3 Pt (2 at 2.47 and 1 at 2.53 Å) and 4 Sr at 3.24 Å [1 more Sr at 3.89 Å]"}, "shortest_distances_of_other_pairs_Å": {"Pt–Pt": 3.9}, "lowest_mixture_of_other_formulas": [{"formula": "SrPt2Si2", "space_group": "C2/c", "share_of_atoms": 0.5, "formation_energy_eV_per_atom": -1.004, "structure_is_from": "our own calculations"}, {"formula": "SrPtSi", "space_group": "P2_13", "share_of_atoms": 0.3, "formation_energy_eV_per_atom": -1.095, "structure_is_from": "the Materials Project"}, {"formula": "RhSi", "space_group": "Pnma", "share_of_atoms": 0.2, "formation_energy_eV_per_atom": -0.846, "structure_is_from": "the Materials Project"}], "energy_above_that_mixture_meV_per_atom": 22}, "notes_on_the_results": {"notes": ["Weak moments appear on a coarse mesh of k-points, but not on the finest."]}, "run_times": {"relaxation_and_ground_state": ["The learned potential PET-MAD, first guess at the structure, which DFT may not use (10 atoms): 12 s on 4 vCPUs (Intel Xeon).", "r²SCAN single point, 7 runs (10 atoms): from 8 s (64 k-points, spin-polarised) to 24 s (256 k-points, spin-polarised, light settings) on 4 vCPUs (AMD EPYC), summing to 1.8 min.", "r²SCAN single point, 10 runs (spin-polarised): from 14 s (10 atoms, 486 k-points) to 63 s (20 atoms, 288 k-points) on 16 vCPUs (AMD EPYC), summing to 5.4 min.", "r²SCAN relaxation, 9 runs (spin-polarised): from 18 s (10 atoms, 216 k-points, 5 steps) to 89 s (20 atoms, 288 k-points, 6 steps) on 16 vCPUs (AMD EPYC), summing to 7.8 min.", "r²SCAN single point with band energies (10 atoms, 256 k-points, bands at 126 k-points): 12 s on 16 vCPUs (AMD EPYC).", "r²SCAN single point with density of states (10 atoms, 147 k-points, 1,176-point k-mesh for the density of states): 11 s on 4 vCPUs (AMD EPYC).", "r²SCAN+SOC single point with density of states (10 atoms, 147 k-points, 1,176-point k-mesh for the density of states): 32 s on 16 vCPUs (AMD EPYC).", "Together these used 3.8 vCPU-hours."]}}